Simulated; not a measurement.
{"formula": "NiIr", "space_group": "I4_1/amd", "property": "relaxed structure and formation energy", "method": {"name": "r²SCAN", "program": "our DFT code", "known_error": "On magnetic metals in our tests, it missed measured formation enthalpies by 0.08 eV per atom and volumes by 2% on average. Its competing phases and elements may have used one too. Put on one zero, their energies agreed within 0.13 meV per atom in nine of ten, but about one magnetic run in fifty ended in another state."}, "notes": ["A learned potential took the relaxation's first steps, and DFT finished it. No distortion of lower symmetry was looked for, except any that an order of spins or orbitals brings, so the crystal may be unstable against one.", "The values with spin–orbit coupling rest on a further run, with no atom moved and the spins started along c. All the others leave it out. In our tests on six compounds, our DFT code and VASP differed by 0.01 eV per atom on average in the coupling's effect on the formation energy.", "The hull is built from a list of measured and predicted phases of these elements, in the same method. Most of those were relaxed by a learned potential and then loosely by DFT, which in a few left the potential's cell as it was.", "In our tests the cohesive energies of 22 transition metals missed by 0.4 eV per atom on average, and a compound carries its elements' errors in proportion.", "The states at the Fermi level are averaged over about 0.1 eV.", "The formation energy is relative to ferromagnetic fcc Ni and fcc Ir."], "caution": "Some of these results are doubtful; see the notes after them.", "values": {"formation_energy_eV_per_atom": -0.021, "energy_above_hull_meV_per_atom": 0, "cohesive_energy_eV_per_atom": 5.91, "band_gap_eV": 0.0, "states_at_fermi_level_per_eV_per_atom": 0.98, "unenhanced_sommerfeld_coefficient_mJ_per_K2_per_mol_of_atoms": 2.31, "density_g_per_cm3": 16.83, "volume_Å3_per_atom": 12.38, "magnetic_order": "antiferromagnetic", "kind_of_order_is_decided_in_this_method": false, "net_moment_μB_per_formula_unit": 0.0, "formation_energy_with_spin_orbit_eV_per_atom": -0.033, "band_gap_with_spin_orbit_eV": 0.0, "states_at_fermi_level_with_spin_orbit_per_eV_per_atom": 1.09, "dimensions_of_bonding": 3, "is_polar": false, "nearest_neighbours_Å": {"Ni–Ir": 2.57}, "neighbours": {"Ni": "8 Ir (4 at 2.57 and 4 at 2.61 Å) and 4 Ni at 2.61 Å [cuboctahedron]", "Ir": "8 Ni (4 at 2.57 and 4 at 2.61 Å) and 4 Ir at 2.61 Å [cuboctahedron]"}, "lowest_mixture_of_other_formulas": [{"formula": "NiIr2", "space_group": "Immm", "share_of_atoms": 0.75, "formation_energy_eV_per_atom": -0.007, "structure_is_from": "Alexandria"}, {"formula": "Ni", "share_of_atoms": 0.25}], "energy_above_that_mixture_meV_per_atom": -16}, "structure": {"origin_choice": 2, "cell": {"a": 3.636, "c": 7.491}, "sites": [["Ni", "4a", 0, 0.75, 0.125], ["Ir", "4b", 0, 0.25, 0.375]], "relaxed_in": "r²SCAN", "before_relaxation": {"source": "a calculated one from the Alexandria database", "space_group": "I4_1/amd", "origin_choice": 2, "cell": {"a": 3.676, "c": 7.545}, "sites": [["Ni", "4a", 0, 0.75, 0.125], ["Ir", "4b", 0, 0.25, 0.375]]}}, "notes_on_the_results": {"notes": ["Another structure of this formula, one from the Materials Project in space group R-3m, lies 42 meV per atom above the crystal.", "The relaxed crystal is itself among the listed phases, one from Alexandria.", "The magnetic order is undecided, since the lowest states are too close to rank with confidence. Only some starts reach its moments, and DFT often gives such a metal moments that the real one lacks, so this one's may not be real.", "The moments vanish in a run with spin–orbit coupling, so the magnetic order that is given may exist only without it."]}, "run_times": {"relaxation_and_ground_state": ["The learned potential PET-OMat, first guess at the structure, which DFT may not use (4 atoms): 6 s on 4 vCPUs (AMD EPYC).", "Our DFT code, r²SCAN single point, 15 runs: from 6 s (4 atoms, 600 k-points, light settings) to 25 s (8 atoms, 300 k-points, spin-polarised, light settings) on 4 vCPUs, summing to 3.4 min.", "Our DFT code, r²SCAN single point (8 atoms, 2,400 k-points, spin-polarised): 32 s on 16 vCPUs (AMD EPYC).", "Our DFT code, r²SCAN relaxation (4 atoms, 800 k-points, 5 steps): 13 s on 4 vCPUs (Intel Xeon).", "Our DFT code, r²SCAN relaxation, 7 runs: from 9 s (4 atoms, 4,800 k-points, 5 steps) to 58 s (8 atoms, 2,400 k-points, spin-polarised, 5 steps) on 16 vCPUs (AMD EPYC), summing to 2.5 min.", "Our DFT code, r²SCAN single point with band energies (8 atoms, 2,400 k-points, bands at 614 k-points, spin-polarised): 58 s on 16 vCPUs (AMD EPYC).", "Our DFT code, r²SCAN single point with density of states (8 atoms, 192 k-points, 1,536-point k-mesh for the density of states, spin-polarised): 19 s on 16 vCPUs (AMD EPYC).", "Our DFT code, r²SCAN+SOC single point with density of states (8 atoms, 192 k-points, 1,536-point k-mesh for the density of states): 4.0 min on 16 vCPUs (AMD EPYC).", "Together these used 2.5 vCPU-hours."]}}